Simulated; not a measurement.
{"material": "amorphous Ta₀.₆Al₀.₄O₂.₁ on GaN", "family": "amorphous insulators on GaN and silicon carbide", "design": {"channel": "GaN", "host": "Ta", "guest": "Al", "share": 0.4, "nitrogen": 0}, "what": "one cell of amorphous Ta₀.₆Al₀.₄O₂.₁", "formula": "Al14Ta20O71", "method": "Quenched from the melt with the learned potential PET-MAD, which also gave the vibrations, and relaxed with its cell in r²SCAN (our DFT code). The gap with vibrations is from one snapshot, so its difference from the gap at rest is noisy. A gap is at Γ. It passes over one filled level for every 20 anions, and up to as many empty ones that are spread over fewer than ten atoms. The optical permittivity is from r²SCAN in VASP.", "check_against_measurements": {"summary": "Barriers for holes were compared with 18 photoemission values from three groups, mostly of simple oxides on GaN. A change of insulator within one group's values was 0.63 eV off, against 1.03 eV for predicting no change, but among the metal oxides alone it was hardly better than predicting no change. Barriers for electrons failed the same check (1.6 eV off, no better than no change), and oxynitrides, the interface's own dipole and the other properties are unchecked.", "properties": {"barrier for holes": {"bar": "missed, with an error in a change of 0.63 eV, where 0.5 was allowed and predicting no change gives 1.03", "least_change_taken_as_resolved": "0.65 eV"}}, "failed": {"barrier for electrons": "an error in a change of 1.63 eV, against a bar of 0.50 and 1.60 for predicting no change"}}, "known_limit": "Against 12 measured cases on GaN and SiC, ten of this method's conduction edges were within about 0.8 eV, as often high as low. MgO's was about 3 eV too low, and that of an oxide of Al and Ti 1.5 eV too high. So a change in the barrier for electrons between insulators was no better than predicting none.", "caveats": ["By our own rule, a cell is partly crystallised if its cations' strongest Bragg peak is over half a perfect crystal's. Glassy ones have 0.15 to 0.4 of it, and some lie between.", "The hybrid's gaps of these glasses can miss those of real films by about 2 eV either way. Silica's is 9.9 eV against a measured 8.9 (Afanas'ev and Stesmans, 2000), and MgO's barriers on GaN are 2.3 eV for holes and 0.1 for electrons, against a measured 1.2 and 2.8 (Supardan and colleagues, 2019)."], "quench_ps": 13.8, "partly_crystallised": false, "density_g_cm3": 5.289, "optical_permittivity_zz": 3.161, "gap_ev": {"r2scan": 4.185, "hse06": 5.308, "dielectric_dependent_pbe0": 6.715, "dielectric_dependent_pbe0_with_vibrations": 6.285}, "cations": {"Al": {"anions_around": 4.357, "median_bond_angstrom": 1.784}, "Ta": {"anions_around": 5.55, "median_bond_angstrom": 1.958}}, "largest_force_left_ev_angstrom": 0.064, "structure_from_learned_potential": {"lattice_angstrom": [[11.74, 0.0, 0.0], [0.0, 11.74, 0.0], [0.0, 0.0, 11.74]], "sites_fractional": [["O", 0.4855, 0.9563, 0.7987], ["O", 0.058, 0.8101, 0.4677], ["O", 0.5182, 0.4059, 0.1046], ["O", 0.5898, 0.7341, 0.4093], ["O", 0.9084, 0.599, 0.2376], ["O", 0.1893, 0.2031, 0.2866], ["O", 0.7414, 0.884, 0.6941], ["O", 0.7759, 0.5678, 0.7779], ["Ta", 0.5104, 0.0653, 0.9116], ["O", 0.1754, 0.5415, 0.1057], ["Ta", 0.8706, 0.7276, 0.113], ["O", 0.8445, 0.2194, 0.5138], ["O", 0.6642, 0.4198, 0.9409], ["Ta", 0.7904, 0.5629, 0.6222], ["Ta", 0.7686, 0.5154, 0.2832], ["O", 0.0622, 0.6276, 0.9065], ["Al", 0.2827, 0.1653, 0.6028], ["O", 0.2965, 0.0271, 0.6749], ["O", 0.9906, 0.0116, 0.363], ["O", 0.3616, 0.5588, 0.0142], ["Al", 0.4473, 0.9372, 0.1681], ["Al", 0.9367, 0.2049, 0.1042], ["Ta", 0.7777, 0.0121, 0.7899], ["O", 0.0656, 0.9727, 0.6308], ["O", 0.6403, 0.2413, 0.4616], ["O", 0.6733, 0.0178, 0.9044], ["Ta", 0.0954, 0.972, 0.4724], ["O", 0.3924, 0.7991, 0.1722], ["O", 0.6415, 0.6601, 0.606], ["O", 0.0343, 0.2063, 0.9867], ["Al", 0.4542, 0.2952, 0.7464], ["O", 0.2729, 0.6067, 0.8153], ["O", 0.3956, 0.558, 0.2377], ["O", 0.7419, 0.8817, 0.4463], ["Ta", 0.1928, 0.5463, 0.9369], ["O", 0.3891, 0.1546, 0.4764], ["Al", 0.1634, 0.9776, 0.7436], ["O", 0.3309, 0.8003, 0.667], ["O", 0.7538, 0.1396, 0.7039], ["Al", 0.5974, 0.5853, 0.4553], ["O", 0.7454, 0.4472, 0.1481], ["O", 0.4421, 0.9937, 0.0311], ["O", 0.2025, 0.681, 0.2703], ["Ta", 0.6841, 0.8212, 0.3024], ["Ta", 0.2908, 0.1024, 0.356], ["Al", 0.7111, 0.2489, 0.6064], ["Al", 0.0683, 0.2882, 0.3162], ["O", 0.9828, 0.2892, 0.7226], ["O", 0.5871, 0.9109, 0.2239], ["O", 0.0602, 0.5829, 0.4054], ["Ta", 0.025, 0.6698, 0.5328], ["O", 0.7768, 0.3902, 0.6189], ["Ta", 0.6573, 0.8208, 0.5698], ["Ta", 0.7679, 0.2272, 0.3468], ["O", 0.177, 0.1207, 0.4999], ["O", 0.0491, 0.317, 0.4644], ["O", 0.4468, 0.4155, 0.8325], ["O", 0.9129, 0.0204, 0.8657], ["O", 0.3697, 0.3002, 0.6176], ["O", 0.5214, 0.4683, 0.5172], ["O", 0.811, 0.6222, 0.0138], ["O", 0.9183, 0.8173, 0.9888], ["Ta", 0.0886, 0.7923, 0.971], ["Al", 0.0223, 0.0486, 0.971], ["O", 0.6671, 0.2625, 0.2301], ["O", 0.9406, 0.2321, 0.2524], ["O", 0.5825, 0.6177, 0.9281], ["O", 0.5824, 0.1952, 0.0018], ["O", 0.8147, 0.252, 0.0383], ["O", 0.1328, 0.6595, 0.6411], ["Al", 0.4858, 0.4433, 0.2488], ["Ta", 0.0775, 0.5766, 0.2401], ["O", 0.1128, 0.9391, 0.0188], ["O", 0.7206, 0.6882, 0.2175], ["O", 0.2293, 0.7289, 0.0156], ["O", 0.1499, 0.8366, 0.8131], ["O", 0.8271, 0.3856, 0.3584], ["O", 0.8369, 0.8633, 0.2221], ["Ta", 0.1008, 0.2513, 0.8288], ["O", 0.6028, 0.5138, 0.3149], ["O", 0.9406, 0.0539, 0.1091], ["Ta", 0.3128, 0.6647, 0.1564], ["O", 0.0332, 0.7121, 0.1265], ["Ta", 0.4956, 0.4906, 0.9602], ["O", 0.1584, 0.3903, 0.8927], ["O", 0.9503, 0.5041, 0.588], ["O", 0.2014, 0.233, 0.7146], ["O", 0.7506, 0.5675, 0.4535], ["O", 0.8751, 0.7017, 0.5959], ["Ta", 0.4876, 0.3141, 0.4972], ["Al", 0.8986, 0.0033, 0.2445], ["Ta", 0.6712, 0.3073, 0.0661], ["Al", 0.2308, 0.7237, 0.7343], ["O", 0.5265, 0.9018, 0.5794], ["Al", 0.722, 0.56, 0.915], ["O", 0.3919, 0.0482, 0.2494], ["O", 0.1217, 0.0823, 0.8464], ["O", 0.5734, 0.279, 0.657], ["O", 0.4282, 0.1785, 0.8332], ["O", 0.7819, 0.0767, 0.3041], ["Al", 0.4088, 0.9207, 0.6778], ["O", 0.231, 0.9529, 0.3818], ["Ta", 0.9409, 0.3393, 0.5739], ["O", 0.0788, 0.4199, 0.2509], ["O", 0.4434, 0.3366, 0.345]]}, "structure_after_r2scan": {"lattice_angstrom": [[12.289, -0.186, -0.028], [-0.186, 11.33, -0.036], [-0.028, -0.036, 11.578]], "sites_fractional": [["O", 0.4758, 0.9399, 0.803], ["O", 0.0526, 0.7979, 0.4484], ["O", 0.5243, 0.4095, 0.1043], ["O", 0.6078, 0.7453, 0.4118], ["O", 0.9129, 0.6001, 0.2413], ["O", 0.1804, 0.2047, 0.281], ["O", 0.7344, 0.878, 0.6972], ["O", 0.7758, 0.5836, 0.7832], ["Ta", 0.5144, 0.0538, 0.9136], ["O", 0.1842, 0.5319, 0.1134], ["Ta", 0.8837, 0.7355, 0.1228], ["O", 0.8259, 0.2091, 0.5145], ["O", 0.662, 0.4315, 0.9386], ["Ta", 0.7922, 0.5694, 0.6259], ["Ta", 0.7688, 0.5259, 0.2854], ["O", 0.0767, 0.6239, 0.9108], ["Al", 0.2835, 0.1672, 0.6015], ["O", 0.298, 0.0289, 0.6791], ["O", 0.987, 0.0202, 0.3696], ["O", 0.3654, 0.5619, 0.019], ["Al", 0.4544, 0.9381, 0.181], ["Al", 0.9322, 0.2105, 0.0891], ["Ta", 0.7709, 0.0084, 0.7948], ["O", 0.0782, 0.9571, 0.6246], ["O", 0.6325, 0.2369, 0.4607], ["O", 0.6678, 0.0008, 0.9087], ["Ta", 0.0943, 0.9645, 0.4633], ["O", 0.3937, 0.7979, 0.19], ["O", 0.6457, 0.659, 0.6076], ["O", 0.0262, 0.2115, 0.9736], ["Al", 0.4601, 0.2932, 0.7513], ["O", 0.2781, 0.6068, 0.8159], ["O", 0.3979, 0.5517, 0.2475], ["O", 0.7371, 0.9077, 0.4609], ["Ta", 0.2026, 0.5458, 0.9413], ["O", 0.3805, 0.1562, 0.4749], ["Al", 0.1689, 0.9744, 0.7405], ["O", 0.3238, 0.7963, 0.6526], ["O", 0.7405, 0.1407, 0.7126], ["Al", 0.6046, 0.5893, 0.4567], ["O", 0.742, 0.456, 0.1484], ["O", 0.4502, 0.9891, 0.0401], ["O", 0.2039, 0.6702, 0.281], ["Ta", 0.705, 0.854, 0.3055], ["Ta", 0.2823, 0.1055, 0.3488], ["Al", 0.7033, 0.2476, 0.6092], ["Al", 0.0565, 0.2765, 0.3093], ["O", 0.9802, 0.2848, 0.7163], ["O", 0.5913, 0.9156, 0.2288], ["O", 0.0622, 0.5605, 0.4052], ["Ta", 0.0263, 0.6579, 0.5302], ["O", 0.7752, 0.3896, 0.6233], ["Ta", 0.6446, 0.8276, 0.5681], ["Ta", 0.7512, 0.2222, 0.3475], ["O", 0.1825, 0.1159, 0.4959], ["O", 0.0299, 0.3032, 0.4576], ["O", 0.4545, 0.42, 0.8352], ["O", 0.9071, 0.0176, 0.8592], ["O", 0.3755, 0.3004, 0.625], ["O", 0.5222, 0.4705, 0.5142], ["O", 0.8031, 0.6425, 0.0218], ["O", 0.9416, 0.8185, 0.9939], ["Ta", 0.102, 0.794, 0.9781], ["Al", 0.0169, 0.0456, 0.9622], ["O", 0.6619, 0.2568, 0.2245], ["O", 0.9341, 0.2072, 0.2464], ["O", 0.5839, 0.6343, 0.9347], ["O", 0.5921, 0.1938, 0.993], ["O", 0.8136, 0.2638, 0.0353], ["O", 0.13, 0.6554, 0.64], ["Al", 0.4929, 0.4434, 0.2508], ["Ta", 0.0775, 0.5694, 0.2386], ["O", 0.1175, 0.9508, 0.018], ["O", 0.7389, 0.7016, 0.238], ["O", 0.2349, 0.7319, 0.0284], ["O", 0.1612, 0.8337, 0.8161], ["O", 0.8198, 0.3778, 0.3516], ["O", 0.8509, 0.8781, 0.2208], ["Ta", 0.0987, 0.252, 0.8179], ["O", 0.6077, 0.5186, 0.3133], ["O", 0.9365, 0.0541, 0.0949], ["Ta", 0.3139, 0.6588, 0.1704], ["O", 0.0414, 0.7072, 0.131], ["Ta", 0.4976, 0.5015, 0.9647], ["O", 0.1652, 0.3879, 0.8912], ["O", 0.9427, 0.5, 0.5846], ["O", 0.1946, 0.2371, 0.7015], ["O", 0.7504, 0.5638, 0.457], ["O", 0.8861, 0.7025, 0.5949], ["Ta", 0.4861, 0.3104, 0.4985], ["Al", 0.9052, 0.0331, 0.2435], ["Ta", 0.674, 0.3133, 0.0604], ["Al", 0.231, 0.7196, 0.7304], ["O", 0.5197, 0.9088, 0.5812], ["Al", 0.7168, 0.5789, 0.9191], ["O", 0.3908, 0.0518, 0.2542], ["O", 0.1149, 0.0803, 0.8374], ["O", 0.5707, 0.2771, 0.6565], ["O", 0.4361, 0.1716, 0.8371], ["O", 0.7723, 0.0631, 0.3005], ["Al", 0.4033, 0.9187, 0.6755], ["O", 0.2164, 0.9517, 0.3598], ["Ta", 0.9287, 0.3303, 0.5692], ["O", 0.0518, 0.4062, 0.2301], ["O", 0.4503, 0.3282, 0.3412]]}, "run_times": ["r²SCAN and HSE06 on the channel's crystal in our DFT code (4 atoms): 11 s on 16 vCPUs (Intel Xeon).", "melt, quench and vibrations of the glass with PET-MAD, 6 runs (105 atoms): 1,544 to 1,998 s each on 4 vCPUs (AMD EPYC, Intel Xeon).", "r²SCAN relaxation of the glass in our DFT code, 6 runs (105 atoms): 143 to 488 s each on 16 vCPUs (AMD EPYC).", "levels of the glass in our DFT code, once with HSE06 and twice with dielectric-dependent PBE0, 6 runs (105 atoms): 181 to 343 s each on 16 vCPUs (AMD EPYC).", "melt and quench of the insulator on the channel with PET-MAD, 10 runs (289 atoms): 685 to 1,797 s each on 16 vCPUs (AMD EPYC, Intel Xeon).", "r²SCAN relaxation of the stack in our DFT code, 10 runs (379 atoms): 431 to 645 s each on 16 vCPUs (AMD EPYC, Intel Xeon)."]}